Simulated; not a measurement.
{"formula": "C20H32CdN4O6S2", "space_group": "P-1", "property": "surface energy and band edges", "of": {"face": "(1 0 1)", "termination": "O (out of OH2S), with H at 0.18 Å, H (out of CH3) at 0.50 Å, CH2 (out of CH3) at 0.98 Å, H2S (out of OH2S) at 1.47 Å and N at 1.64 Å beneath it as cut"}, "method": {"name": "r²SCAN+rVV10 on a slab, with HSE06 for the band edges that are marked so", "program": "dft", "known_error": "In our tests on ten faces, ionisation energies were on average 0.4 eV off in HSE06 and 0.8 in r²SCAN, and up to 1.1 and 1.7 too low (MgO), and seven faces' affinities 0.3 and 0.4 eV off on average, and up to 0.9 and 1.2; the surface energy is untested."}, "notes": ["Layers, chains or molecules can stay where the learned potential left them, with forces under the limit, so the outer atoms' moves are unsure.", "The cut isn't flat, but goes round some atoms.", "The cut breaks only hydrogen bonds, 2.0 H···O (2.02 Å) per nm², for the two new faces together.", "The slab is bare and stoichiometric. A learned potential (PET-OMat) chose its cut and starting positions, from which r²SCAN+rVV10 relaxed it, with its middle held. A reconstruction may have been missed.", "The remaining notes are on the crystal's structure and ground state.", "The gap in r²SCAN+rVV10 is typically 20 to 30% too narrow, by our tests."], "values": {"surface_energy_J_per_m2": 0.2, "ionisation_energy_eV": 6.21, "electron_affinity_eV": 3.14, "ionisation_energy_hse06_eV": 6.86, "electron_affinity_hse06_eV": 2.85, "gap_at_face_eV": 3.08, "tensile_surface_stress_averaged_over_directions_N_per_m": 0.2, "outer_atoms_move_out_from_slab_middle_A": {"O": 0.0}}, "structure": {"cell": {"a": 7.469, "b": 8.879, "c": 9.36, "alpha": 72.4, "beta": 84.32, "gamma": 71.44}, "sites": [["N", "2i", 0.0736, 0.2241, 0.8178], ["N", "2i", 0.1236, 1.0059, 0.2153], ["H", "2i", 0.0071, 0.404, 0.9325], ["H", "2i", 0.0052, 0.4867, 0.7342], ["H", "2i", 0.0391, 0.3135, 0.5812], ["H", "2i", 0.0288, 0.2608, 0.1914], ["H", "2i", 0.1193, 0.8506, 0.6983], ["H", "2i", 0.096, 0.1361, 0.3772], ["H", "2i", 0.168, 0.1018, 0.6543], ["H", "2i", 0.1817, 0.5889, 0.1723], ["H", "2i", 0.1648, 0.8433, 0.4366], ["H", "2i", 0.2137, 0.1983, 0.8365], ["H", "2i", 0.2534, 0.7521, 0.2903], ["H", "2i", 0.2578, 0.009, 0.1857], ["H", "2i", 0.3728, 0.5397, 0.9159], ["H", "2i", 0.39, 0.3838, 0.7421], ["H", "2i", 0.4007, 0.2616, 0.5993], ["H", "2i", 0.4073, 0.1125, 0.4181], ["Cd", "1a", 0, 0, 0], ["C", "2i", 0.03, 0.6089, 0.1718], ["C", "2i", 0.0272, 0.1454, 0.2752], ["C", "2i", 0.0456, 0.2008, 0.674], ["C", "2i", 0.1351, 0.8444, 0.3238], ["C", "2i", 0.4266, 0.5816, 0.8041], ["C", "2i", 0.4339, 0.4944, 0.7023], ["C", "2i", 0.4452, 0.3107, 0.4859], ["C", "2i", 0.4504, 0.2238, 0.3842], ["C", "2i", 0.4853, 0.7227, 0.7613], ["C", "2i", 0.4976, 0.546, 0.5546], ["O", "2i", 0.3135, 0.8193, 0.9859], ["O", "2i", 0.3426, 0.2541, 0.0229], ["O", "2i", 0.4695, 1.0017, 0.8046], ["S", "2i", 0.4819, 0.8316, 0.893]], "relaxed_in": "r²SCAN+rVV10", "starting_structure": "a measured one from the Crystallography Open Database", "slab": {"atoms": 195, "thickness_A": 16.7, "surface_cell": {"a": 8.88, "b": 11.38, "gamma": 87.7}}}, "ground_state": {"method": "r²SCAN+rVV10", "program": "dft", "energy_above_hull_meV_per_atom": 164, "magnetic_order": "none"}, "notes_on_the_results": {"notes": ["The remaining notes are on the crystal's structure and ground state.", "Its volume ends 6% smaller than in the measured structure from which it began. The calculation leaves out thermal and zero-point expansion."]}, "run_times": {"this_property": ["The learned potential PET-OMat, first guess at the structure, which DFT may not use (65 atoms): 32 s on 4 vCPUs (AMD EPYC).", "The learned potential PET-OMat, screening and relaxations of candidate slabs, 6 runs: from 10 s (at most 128 atoms) to 36 min (at most 200 atoms, 14 faces) on 16 vCPUs (AMD EPYC), summing to 59 min.", "r²SCAN+rVV10 relaxation in a fixed cell, 6 runs (cell with vacuum): from 45 s (130 atoms, 4 k-points, 8 steps) to 2.0 min (195 atoms, 6 k-points, 9 steps) on 16 vCPUs, summing to 7.8 min.", "r²SCAN+rVV10 single point, 12 runs: from 9 s (65 atoms, 30 k-points) to 47 s (195 atoms, 9 k-points, cell with vacuum) on 16 vCPUs, summing to 5.6 min.", "r²SCAN+rVV10 single point with band energies, 5 runs: from 8 s (65 atoms, 18 k-points, bands at 1 k-point) to 87 s (195 atoms, 6 k-points, bands at 17 k-points, cell with vacuum) on 16 vCPUs (AMD EPYC), summing to 4.5 min.", "HSE06 single point with band energies (65 atoms, 12 k-points, bands at 4 k-points): 28 s on 16 vCPUs (AMD EPYC).", "HSE06 single point, 3 runs (130 atoms, cell with vacuum): from 53 s (2 k-points) to 97 s (4 k-points) on 16 vCPUs (AMD EPYC), summing to 3.8 min.", "Together these used 22 vCPU-hours.", "These runs were for 3 cuts of its faces together."]}}